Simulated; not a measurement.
{"formula": "La2RhAu3Al4", "space_group": "P-4m2", "property": "relaxed structure and formation energy", "method": {"name": "r²SCAN", "program": "our DFT code", "known_error": "On alloys and other crystals with few anions or none in our tests, it missed measured formation enthalpies by 0.05 eV per atom and volumes by 1.5% on average. Its competing phases and elements may have used any of our builds. Put on one zero, their energies agreed within 0.13 meV per atom in nine of ten, but about one magnetic run in fifty ended in another state."}, "notes": ["A learned potential took the relaxation's first steps, and DFT finished it. No distortion of lower symmetry was looked for, except any that an order of spins or orbitals brings, so the crystal may be unstable against one.", "The values with spin–orbit coupling rest on a further run, with no atom moved. All the others leave it out. In our tests on six compounds, our DFT code and VASP differed by 0.01 eV per atom on average in the coupling's effect on the formation energy.", "The hull is built from a list of measured and predicted phases of these elements, in the same method. Most of those were relaxed by a learned potential and then loosely by DFT, which in a few left the potential's cell as it was.", "In our tests the cohesive energies of 22 transition metals missed by 0.4 eV per atom on average, and a compound carries its elements' errors in proportion.", "The states at the Fermi level are averaged over about 0.1 eV.", "A label such as Au1 counts that element's sites, in the structure's order.", "The formation energy is relative to double hcp La, fcc Rh, fcc Au and fcc Al.", "Our list of phases has no other structure of this formula, so none was compared."], "structure": {"cell": {"a": 4.402, "c": 10.463}, "sites": [["La", "2g", 0, 0.5, 0.247], ["Rh", "1a", 0, 0, 0], ["Au", "1b", 0.5, 0.5, 0], ["Au", "2g", 0, 0.5, 0.6339], ["Al", "1c", 0.5, 0.5, 0.5], ["Al", "1d", 0, 0, 0.5], ["Al", "2g", 0, 0.5, 0.8801]], "relaxed_in": "r²SCAN", "before_relaxation": {"source": "a calculated one from the Alexandria database", "space_group": "P-4m2", "cell": {"a": 4.406, "c": 10.58}, "sites": [["La", "2g", 0, 0.5, 0.2472], ["Rh", "1a", 0, 0, 0], ["Au", "1b", 0.5, 0.5, 0], ["Au", "2g", 0, 0.5, 0.6345], ["Al", "1c", 0.5, 0.5, 0.5], ["Al", "1d", 0, 0, 0.5], ["Al", "2g", 0, 0.5, 0.8776]]}}, "values": {"formation_energy_eV_per_atom": -0.843, "energy_above_hull_meV_per_atom": 51, "cohesive_energy_eV_per_atom": 4.64, "band_gap_eV": 0.0, "states_at_fermi_level_per_eV_per_atom": 0.58, "unenhanced_sommerfeld_coefficient_mJ_per_K2_per_mol_of_atoms": 1.36, "density_g_per_cm3": 8.84, "volume_Å3_per_atom": 20.28, "magnetic_order": "none", "formation_energy_with_spin_orbit_eV_per_atom": -0.873, "band_gap_with_spin_orbit_eV": 0.0, "states_at_fermi_level_with_spin_orbit_per_eV_per_atom": 0.58, "dimensions_of_bonding": 3, "is_polar": false, "nearest_neighbours_Å": {"Au–Al": 2.53, "Rh–Al": 2.53, "La–Au": 3.35}, "neighbours": {"La": "6 Au (4 at 3.35 and 2 at 3.39 Å), 8 Al (4 at 3.38 and 4 at 3.44 Å) and 2 Rh at 3.39 Å", "Rh": "4 Al at 2.53 Å, 4 Au at 3.11 Å and 4 La at 3.39 Å [distorted cuboctahedron]", "Au1": "4 Al at 2.53 Å, 4 Rh at 3.11 Å and 4 La at 3.39 Å [distorted cuboctahedron]", "Au2": "5 Al (1 at 2.58 and 4 at 2.61 Å) and 4 La at 3.35 Å", "Al1 and Al2": "4 Au at 2.61 Å, 4 Al at 3.11 Å and 4 La at 3.44 Å [distorted cuboctahedron]", "Al3": "2 Rh at 2.53 Å, 3 Au (2 at 2.53 and 1 at 2.58 Å) and 4 La at 3.38 Å"}, "lowest_mixture_of_other_formulas": [{"formula": "LaAu2Al2", "space_group": "P4/nmm", "share_of_atoms": 0.5, "formation_energy_eV_per_atom": -0.83, "structure_is_by_analogy": true}, {"formula": "LaAuAl", "space_group": "Imm2", "share_of_atoms": 0.3, "formation_energy_eV_per_atom": -0.818, "structure_is_from": "OQMD"}, {"formula": "RhAl", "space_group": "Pm-3m", "share_of_atoms": 0.2, "formation_energy_eV_per_atom": -1.167, "structure_is_from": "the Materials Project"}], "energy_above_that_mixture_meV_per_atom": 51}, "notes_on_the_results": {"notes": ["No lower state came from starting with parallel or opposed spins."]}, "run_times": {"relaxation_and_ground_state": ["The learned potential PET-MAD, first guess at the structure, which DFT may not use (10 atoms): 16 s on 4 vCPUs (AMD EPYC).", "Our DFT code, r²SCAN single point, 9 runs (10 atoms): from 10 s (192 k-points, light settings) to 25 s (192 k-points, spin-polarised, light settings) on 4 vCPUs (AMD EPYC), summing to 2.6 min.", "Our DFT code, r²SCAN single point, 3 runs (20 atoms, spin-polarised, light settings): from 18 s (100 k-points) to 25 s (128 k-points) on 16 vCPUs (AMD EPYC), summing to 61 s.", "Our DFT code, r²SCAN relaxation, 2 runs (10 atoms): 14 s (196 k-points, 6 steps) and 16 s (432 k-points, 5 steps) on 16 vCPUs (AMD EPYC).", "Our DFT code, r²SCAN single point with band energies (10 atoms, 256 k-points, bands at 121 k-points): 18 s on 16 vCPUs (AMD EPYC).", "Our DFT code, r²SCAN single point with density of states (10 atoms, 147 k-points, 1,176-point k-mesh for the density of states): 9 s on 16 vCPUs (AMD EPYC).", "Our DFT code, r²SCAN+SOC single point with density of states (10 atoms, 147 k-points, 1,176-point k-mesh for the density of states): 45 s on 16 vCPUs (AMD EPYC).", "Together these used 55 vCPU-minutes."]}}